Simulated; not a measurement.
{"formula": "PdSi", "space_group": "Pnma", "property": "phonon-limited electrical resistivity", "method": {"name": "Harmonic phonons and their coupling to the electrons by linear response in r²SCAN, without spin–orbit coupling, and then the Boltzmann equation, whose result our own script scales to the converged plasma energy", "program": "dft", "known_error": "In our tests it gave 0.35 to 1.6 times the measured resistivities of 37 compounds, and typically 0.85 times."}, "notes": ["The mesh of phonons stands for a supercell 11 Å wide. The electrons' smearing of 0.4 eV, with which the phonons were calculated, can hide a weak charge-density wave. For the sums over the Fermi surface, the phonons and their coupling were interpolated onto a much denser mesh.", "The resistivity that is given without an axis is the inverse of the conductivity's mean over directions, the mean free path is a mean too, and the plasma energy a root mean square.", "In our tests on 20 superconductors, λ in r²SCAN was typically 1.5 times the value inferred from experiment."], "caution": "Some of these results are doubtful; see the notes after them.", "values": {"resistivity_300K_microohm_cm": 15, "resistivity_by_axis_300K_microohm_cm": {"a": 12, "b": 17, "c": 16}, "resistivity_rise_300K_percent_per_K": 0.37, "resistivity_77K_microohm_cm": 2.4, "resistivity_of_8nm_wire_along_best_of_three_axes_300K_microohm_cm": 21, "current_weighted_mean_free_path_300K_nm": 9.6, "drude_lifetime_300K_fs": 11, "electronic_thermal_conductivity_by_wiedemann_franz_300K_W_per_m_K": 49, "plasma_energy_eV": 5.5, "plasma_energy_by_axis_eV": {"a": 6.1, "b": 5.3, "c": 4.9}, "root_mean_square_fermi_speed_1e6_m_per_s": 0.82, "states_of_both_spins_at_fermi_level_per_eV_per_atom": 0.25, "electron_phonon_coupling_lambda": 0.36, "transport_electron_phonon_coupling": 0.41, "phonon_energy_below_which_half_of_the_transport_coupling_lies_meV": 15, "phonon_energy_below_which_half_of_the_resistivity_at_77K_lies_meV": 13}, "measured": ["Measured: resistivity 20 μΩ cm."], "structure": {"cell": {"a": 5.582, "b": 3.451, "c": 6.132}, "sites": [["Pd", "4c", 0.0029, 0.25, 0.1912], ["Si", "4c", 0.1761, 0.25, 0.5723]], "relaxed_in": "r²SCAN", "starting_structure": "a measured one from the Crystallography Open Database"}, "ground_state": {"method": "r²SCAN", "program": "dft", "energy_above_hull_meV_per_atom": 2, "magnetic_order": "none"}, "notes_on_the_results": {"notes": ["In μΩ cm, the resistivity is 1207 times the transport coupling, λ_tr, over the square of the plasma energy in eV, times 0.95 for how fully 300 K excites the phonons, and times 0.97 for the rest: the current favours the states that scatter least, and the bands change within kT of the Fermi level. The rise with temperature and the value at 77 K are by Ziman's formula, which at 77 K lay 10 to 80% above the full Boltzmann equation in our tests.", "The wire is a square one along a, the best of three directions at right angles, whose walls scatter every electron diffusely. Wires in other directions may differ: in our two tests on cubic metals, they gave up to 7% more in NiAl, and about twice as much in ReO₃.", "The mean free path isn't scaled to the converged plasma energy, and its convergence with the mesh for the Fermi surface wasn't checked. With an eighth of the points on the mesh for the Fermi surface, the resistivity comes out within 1%, and the wire's differs by 1%. The full mesh's density of states is within 3% of the converged one. The phonons' own mesh wasn't refined. At q = (0, 0.5, 0), q = (0, 0.5, 0.5), q = (0.5, 0, 0) and q = (0.5, 0, 0.5) in the reciprocal axes of the cell that is given, where a distortion would double the primitive cell, the phonons are merely interpolated, so an instability there could be missed."]}, "run_times": {"this_property": ["r²SCAN single point, 2 runs (8 atoms): 6 s (90 k-points) and 17 s (672 k-points) on 4 vCPUs (AMD EPYC).", "r²SCAN relaxation (8 atoms, 320 k-points, 2 steps): 5 s on 16 vCPUs (AMD EPYC).", "r²SCAN DFPT electron–phonon coupling with its ground state, Boltzmann resistivity and Eliashberg equations (8 atoms, 324 k-points, 12-point q-mesh, 6,144-point fine k- and q-mesh): 24 min on 60 vCPUs (Intel Xeon).", "Together these used 24 vCPU-hours."]}}